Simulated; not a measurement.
{"fragment": "CCN", "formula": "C2N", "face": "RuAl(100)", "about": "Part of a survey of atoms and small clusters of C, B, Si and P, some with N or O, which a precursor or co-reactant might leave in the thermal atomic layer deposition of RuAl on itself. The slab was cut from the crystal at rev-vdW-DF2's lattice (a = 2.993 Å), and is 8.8 Å thick, with its lowest 57% of atoms held and Al outermost. In rev-vdW-DF2 it had the lowest surface energy of 8 endings of 5 low-index faces that aren't polar, each in its smallest cell, at chemical potentials midway between those of the film's equilibria with its two neighbouring solids. In rev-vdW-DF2's tests of this slab with Cl, CO and an adatom, a finer k-mesh than the energies' moved an energy of adsorption by up to 0.02 eV (0.9%), a wider cell (where the site was the same) by 0.02 eV (0.9%), and more held layers by 0.02 eV (1.2%), where the percentages are of those energies' mean size.", "method": "Plane-wave PAW DFT. rev-vdW-DF2 made the structures and vibrations, from starts that learned potentials proposed, and r²SCAN+rVV10, optB88-vdW and RPBE are single points on those structures. optB88-vdW is close kin to rev-vdW-DF2, so their agreement shows little, and RPBE has no dispersion, so it binds large fragments too weakly. A star marks what is adsorbed. Each fragment is alone in its cell on a clean face, where a film that grows is crowded and rough. Energies are electronic, with no zero-point energy unless they say so. The slab is Al48Ru36, with its lowest 48 atoms held, in a cell of 1.07 nm² by 25 Å, with a dipole correction. Its k-mesh is 2×2 shifted for structures and 3×3 for energies, which are extrapolated from a Gaussian smearing of 0.2 eV. Each energy had a search for lower electronic states. rev-vdW-DF2's also tested for a magnet, and the other methods have spin only where it found one. Free molecules and solids were relaxed in rev-vdW-DF2 too, in cells and meshes of their own, and each method has one cutoff for them and the slab. Atoms count as bonded within 1.22 times the sum of their covalent radii plus 0.1 Å, and hollows of different stacking aren't told apart. Wavenumbers are with the slab held still, so by the reduced mass the stretch of a bond to one of its atoms is too low, by up to about half where that atom is much the lighter.", "search": "The learned potential PET-MAD relaxed 112 starts, which were made by docking it at random sites. It then tried 64 changes to the lowest. Another learned potential relaxed 144 more starts. DFT relaxed 3 of the proposed structures.", "known_errors": ["Against 9 binding energies of H, O and small molecules on Ru, Rh and Ir, derived from measurements, the mean absolute error was 0.33 eV (29% of the mean size) in rev-vdW-DF2, 0.49 (43%) in r²SCAN+rVV10, 0.33 (29%) in optB88-vdW and 0.29 (25%) in RPBE. In rev-vdW-DF2, all of them were too strong. RPBE's error is mostly that of NH₃ and two alkanes, which it binds too weakly or not at all. In rev-vdW-DF2, 7 differences between them of over 0.2 eV (0.61 on average) were 25% off, and 100% had the right sign. So rev-vdW-DF2 missed our pass mark (0.2 eV and 25%, with differences under 50% off and 85% right in sign). Trends between faces are barely tested. No measured case had a halogen, a precursor or a large ligand, or was on Mo or a compound.", "No measured case had B, Si, P, a bare cluster or a C–C scission, and the error in an energy of formation grows with each atom.", "A random 75 early fragments were searched again, about three times as hard and from another seed. In rev-vdW-DF2 that found a state over 0.1 eV lower (3% of a mean formation energy) in 6 of them, by at most 0.8 eV. The larger ones among them had had about 50 to 65 starts on PET-MAD, where later ones have 112."], "formation_energy_eV": {"reaction": "2 CH4(g) + NH3(g) → CCN* + 5.5 H2(g)", "rev-vdW-DF2": 3.75, "r²SCAN+rVV10": 4.31, "optB88-vdW": 3.57, "RPBE": 4.41, "range": "0.84 eV, 21% of their mean size (0.74 eV without RPBE)", "signs": "agree"}, "in_rev-vdW-DF2": {"bonded": "C to 2 Al; C to 1 Al; N to 1 Al", "bonds_to_the_slab_Å": {"C1–Al(s)": [1.97, 2.02], "C2–Al(s)": [2.3], "N3–Al(s)": [1.97]}, "own_bonds_Å": {"C1–C2": 1.35, "C2–N3": 1.22}, "bader_charge_e": -2.16, "bader_charges_e": {"C1": -1.18, "C2": 0.49, "N3": -1.48}, "work_function_eV": {"clean": 3.36, "with_it": 4.13}, "largest_move_of_a_slab_atom_Å": 0.22, "poses_and_their_eV_above_it_on_the_structures_mesh": [["C to 2 Al; C to 1 Al; N to 1 Al", 0.0], ["C to 2 Al; N to 2 Al", 0.16], ["C to 2 Al; N to 2 Al", 0.18]], "structure_Å": "C1 0.00 0.00 1.23; C2 1.05 0.62 1.80; N3 2.13 1.11 2.10; Al(s) -1.64 0.20 0.15; Al(s) 0.78 -1.48 0.10; Al(s) 2.60 1.12 0.19"}, "run_times": ["a search for a fragment's poses with the learned potential PET-MAD (87 atoms): 554 s on 16 vCPUs (Intel Xeon).", "relaxations with a learned potential, and not DFT (87 atoms): 14 s on one shared H100.", "rev-vdW-DF2 relaxation of a slab, 4 runs (84 to 87 atoms): 28 to 169 s each on 16 vCPUs (AMD EPYC, Intel Xeon).", "rev-vdW-DF2 single point on a slab, with a search for lower electronic states, 3 runs (84 to 87 atoms): 19 to 194 s each on 16 vCPUs (AMD EPYC).", "r²SCAN+rVV10 single point on a slab, with a search for lower electronic states, 2 runs (84 to 87 atoms): 89 to 183 s each on 16 vCPUs (AMD EPYC, Intel Xeon).", "optB88-vdW single point on a slab, with a search for lower electronic states, 2 runs (84 to 87 atoms): 37 to 42 s each on 16 vCPUs (AMD EPYC).", "RPBE single point on a slab, with a search for lower electronic states, 2 runs (84 to 87 atoms): 21 to 153 s each on 16 vCPUs (AMD EPYC, Intel Xeon).", "rev-vdW-DF2 force constants of an adsorbate by finite differences in the DFT code (87 atoms): 640 s on 16 vCPUs (Intel Xeon)."]}